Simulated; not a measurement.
{"formula": "Sc4GaAl3", "space_group": "R-3m", "property": "optical response and colour of a metal", "method": {"name": "r²SCAN", "program": "dft", "known_error": "In our tests on 21 metals, its reflectance near 633 nm missed the measured one by 4 percentage points in the median, but by 19 to 28 in copper, TiN and AuAl₂, and in an earlier test by 38 in VN."}, "notes": ["The spectrum is that of independent particles, without local fields or spin–orbit coupling. The free electrons' damping isn't calculated, but taken as 0.1 eV. The transitions between bands are smeared by 0.1 eV, and their lifetimes, which would smooth peaks and dips, are left out.", "A reflectance is a flat surface's at normal incidence, and the colour is that of its mirror reflection in daylight. They and ε are means over polarisations. The film is free-standing and has that mean ε, and the sunlight is AM1.5G. The sphere is far smaller than the wavelength, and a value for a range is a mean over photon energy.", "The lowest plasmon is taken as the first energy at which ε₁ rises through zero with an ε₂ under 2, or under 5 if that zero is sharp. The strongest peak of energy loss can lie far higher. Over 8 eV ε₁ often grazes zero, so the plasmon can be many eV wide, and another zero could have counted. Its energy hasn't been tested against measurement."], "structure": {"cell": {"a": 4.757, "c": 23.302}, "sites": [["Sc", "6c", 0, 0, 0.1232], ["Sc", "6c", 0, 0, 0.3733], ["Ga", "3a", 0, 0, 0], ["Al", "3b", 0, 0, 0.5], ["Al", "6c", 0, 0, 0.2476]], "relaxed_in": "r²SCAN", "starting_structure": "a calculated one from the Alexandria database"}, "values": {"unscreened_plasma_energy_of_free_electrons_eV": 3.66, "polarisation_of_plasmon_and_onset": "none, as they are those of the mean ε", "lowest_plasmon_eV": 14.46, "interband_onset_eV": null, "reflectance_percent": {"450 nm": 55, "550 nm": 60, "633 nm": 61, "650 nm": 61}, "permittivity_at_633_nm": {"ε1": -2.0, "ε2": 30}, "interband_ε2": {"0.5 eV": 9.0, "0.75 eV": 14, "1 eV": 19, "1.25 eV": 24, "1.5 eV": 39, "2 eV": 29, "3 eV": 15, "5 eV": 6.1}, "plasmonic_quality_−ε1/ε2_at_633_nm": 0.07, "colour_CIELAB": {"L*": 82, "a*": -1, "b*": 4, "C*": 4}, "sunlight_absorbed_by_an_opaque_piece_percent": 43, "daylight_through_a_10_nm_film_percent": 18, "width_of_hyperbolic_range_eV": 0.0, "absorption_of_a_small_sphere_in_water_um2_per_um3": {"400 to 700 nm": 14, "700 to 1350 nm": 3.0}, "mean_interband_ε2_from_800_to_2500_nm": 21}, "ground_state": {"method": "r²SCAN", "program": "dft", "energy_above_hull_meV_per_atom": 34, "magnetic_order": "none"}, "notes_on_the_results": {"notes": ["The free electrons' plasma energy is 3.66 eV (3.7 across c and 3.6 along c). The mean ε₁ first rises through zero at 0.60 eV, but with an ε₂ of 18 that is too damped to count as a plasmon. The lowest zero that is sharp, or has little loss, is the plasmon at 14.46 eV.", "Up to 8 eV, the mean ε₂ of the transitions between bands has local peaks of 40 at 1.6 eV and 12 at 6.2 eV. It is already over 1 at 0.3 eV, the lowest energy that is looked at, so no onset is given. A clear window, in which it stays under 1 just above the plasmon, is looked for only where the plasmon lies under 5 eV.", "Between 0.5 and 5 eV, a small sphere of it in water absorbs with its most prominent peak at 4.92 eV, where its cross-section for each volume is 75 μm² per μm³ and ε is −1.3 + 6.1i for the polarisation that absorbs most. The sphere's plasmon needs ε₁ near −3.5 and a small ε₂."]}, "run_times": {"this_property": ["r²SCAN single point with independent-particle optics (8 atoms, 500 k-points, 99 bands, k·p interpolation between the k-points): 62 s on 4 vCPUs (AMD EPYC)."]}}